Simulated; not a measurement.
{"material": "Al0.75Sc0.25N with Y on 8.33% of the cation sites, as a (0001) film at 0% biaxial strain", "wanted": "its permittivity, stiffness and piezoelectric constants", "series": ["Wurtzites with 4 Y on cation sites, in a cell of 48 formula units, as a film at 0% strain: the host changes", "Al0.75Sc0.25N with 4 X on cation sites, in a cell of 48 formula units, as a film at 0% strain: the element X changes", "Al0.75Sc0.25N with n Y on cation sites, in a cell of 48 formula units, as a film at 0% strain: the number n changes", "Al0.75Sc0.25N with 4 Y on cation sites, in a cell of 48 formula units, as a film: the strain changes"], "method": "Plane-wave PAW DFT in our DFT code, at 0 K, in a neutral periodic cell of 48 formula units, Al32Sc12Y4N48, with a smooth cutoff centred at 570 eV (510 in HSE06). Structures were searched with the learned potential PET-MAD, and relaxed on the forces of r²SCAN+rVV10. The cations are in one fixed quasi-random arrangement. The film is a bulk cell with no surfaces, whose plane is held at this strain from the same composition's stress-free wurtzite phase (positive is tensile). Its height is free. Values in r²SCAN, PBEsol and LDA are each relaxed again in that functional, on its own lattice. Gaps are between the last filled and the first empty level on four k-points that include Γ, after a search for lower electronic states, and HSE06's are on the r²SCAN+rVV10 structures. Optical permittivities and Born charges are by perturbation theory, on k-points that our DFT code refines. The ions' harmonic response, the stiffness and the Berry phases are by finite differences on the k-point (¼, ¼, ¼).", "definitions": "Permittivities are relative and at fixed strain, stiffnesses are at fixed field, and piezoelectric constants are the proper ones. All are those of one domain, with no part from moving walls, hopping defects or a change of phase. Axis 3 is c, from a cation to the anion that it bonds along c, and the tensors are averaged about it. d33f = e33/C33 and e31f = e31 − e33·C13/C33 are a clamped film's, kt² = e33²/(e33² + ε₀·ε33·C33), and the sound speed is the longitudinal one at open circuit. Stiffnesses are the slopes of the stress in the strained state, and C13 is that of σ3. The effective polar frequency is that at which one vibration with all the Born charges' strength would give the ions' part of the permittivity. The shifts are means along axis 3, for a field or a strain along it, and linearity is tested only there. Coordinations are Hoppe's effective ones.", "known_errors": ["Mean errors of r²SCAN+rVV10 against measurements at room temperature, with marks that were set beforehand: undoped wurtzites' stiffness, 5% on 15 values (mark 10%); undoped wurtzites' piezoelectric constants, 17% on 6 values (mark 20%); undoped wurtzites' static permittivity, 8% on 5 values (mark 15%); AlScN's stiffness, 5% on 14 values (mark 10%) and 8% on 6 changes with doping (mark 50%); AlScN's piezoelectric constants e, 10% on 11 values (mark 20%) and 22% on 2 changes with doping (mark 50%); AlScN's piezoelectric constants d, 13% on 7 values (mark 30%); d33 in wurtzite alloys other than AlScN, 57% on 4 values (mark 30%), which misses; their gain in d33, 37% on 6 changes with doping (mark 50%); AlN alloys' coupling, 36% on 7 values (mark 30%) and 65% on 2 changes with doping (mark 50%), which misses; AlN alloys' sound speed, 6% on 5 values (mark 7%) and 20% on 3 changes with doping (mark 50%); AlN alloys' static permittivity, 19% on 8 values (mark 20%); wurtzites' optical permittivity, 12% on 11 values (mark 10%) and 37% on 5 changes with doping (mark 50%), which misses.", "For AlN and its alloys alone, the sizes were off by these amounts: static permittivity −35 to +15% (9 values); constants e −13 to +24% (14 values); constants d −22 to +28% (9 values); coupling −4 to +94% (7 values); stiffness −16 to +14% (19 values); optical permittivity −6 to −3% (3 values).", "Most alloys' measured values are films' or resonators', and laboratories differ by up to about half, so that error may not all be the method's. Strained films, GaN's piezoelectric constants and hosts other than AlN, GaN and ZnO weren't checked against measurements.", "Against denser k-meshes, in three alloys, the semilocal permittivities, stiffnesses and e33 moved by 0.2% at most, and the shears' e by under 2%.", "In 8 polar cells VASP, along our DFT code's patterns of shifts, differed on average by 12.6% in the ions' part of ε33, 1.2% in e33 and 0.3% in C33.", "In 12 nitride alloys, the standard deviation between two or three quasi-random arrangements was 0 to 8% in e33, 1 to 12% in d33f and 0 to 5% in ε33."], "phases": {"wurtzite": {"static_permittivity_33": {"r²SCAN+rVV10": 13.29, "r²SCAN": 13.32, "PBEsol": 14.24, "LDA": 14.0}, "static_permittivity_11": {"r²SCAN+rVV10": 9.71, "r²SCAN": 9.75, "PBEsol": 10.27, "LDA": 10.08}, "optical_permittivity_33": {"r²SCAN+rVV10": 5.22, "r²SCAN": 5.2, "PBEsol": 5.74, "LDA": 5.68}, "optical_permittivity_11": {"r²SCAN+rVV10": 5.04, "r²SCAN": 5.02, "PBEsol": 5.49, "LDA": 5.44}, "e33_C_per_m2": {"r²SCAN+rVV10": 2.38, "r²SCAN": 2.31, "PBEsol": 2.53, "LDA": 2.65}, "e31_C_per_m2": {"r²SCAN+rVV10": -0.74, "r²SCAN": -0.71, "PBEsol": -0.76, "LDA": -0.8}, "e15_C_per_m2": {"r²SCAN+rVV10": -0.31, "r²SCAN": -0.29, "PBEsol": -0.31, "LDA": -0.33}, "d33f_pm_per_V": {"r²SCAN+rVV10": 10.6, "r²SCAN": 10.25, "PBEsol": 12.61, "LDA": 12.75}, "e31f_C_per_m2": {"r²SCAN+rVV10": -2.1, "r²SCAN": -2.0, "PBEsol": -2.36, "LDA": -2.53}, "thickness_coupling_kt2_percent": {"r²SCAN+rVV10": 17.6, "r²SCAN": 16.7, "PBEsol": 20.2, "LDA": 21.4}, "C33_GPa": {"r²SCAN+rVV10": 224, "r²SCAN": 225, "PBEsol": 201, "LDA": 208}, "C11_GPa": {"r²SCAN+rVV10": 292, "r²SCAN": 292, "PBEsol": 278, "LDA": 290}, "C12_GPa": {"r²SCAN+rVV10": 149, "r²SCAN": 146, "PBEsol": 146, "LDA": 156}, "C13_GPa": {"r²SCAN+rVV10": 128, "r²SCAN": 126, "PBEsol": 127, "LDA": 135}, "C44_GPa": {"r²SCAN+rVV10": 96, "r²SCAN": 96, "PBEsol": 90, "LDA": 94}, "sound_speed_along_c_km_per_s": {"r²SCAN+rVV10": 8.72, "r²SCAN": 8.71, "PBEsol": 8.38, "LDA": 8.49}, "gap_eV": {"r²SCAN+rVV10": 3.63, "r²SCAN": 3.66, "PBEsol": 3.17, "LDA": 3.13, "HSE06": 4.5}, "lattice_constants_A": {"r²SCAN+rVV10": [3.284, 5.032], "r²SCAN": [3.287, 5.047], "PBEsol": [3.29, 5.014], "LDA": [3.266, 4.962]}, "what_explains_them_in_r²SCAN+rVV10": {"c_over_a": 1.532, "mean_u": 0.3953, "least_and_most_buckling_of_a_column_A": [0.28, 0.65], "volume_per_cation_site_A3": 23.5, "density_g_per_cm3": 3.579, "by_element": {"Al": {"coordination": 4.0, "bond_A": 1.91, "bader_charge_e": 2.49, "born_charge_11_33_e": [2.63, 2.74], "shift_against_N_pm_per_MV_per_cm": 0.27, "shift_against_N_pm_per_percent_of_strain": 0.99}, "Y": {"coordination": 4.1, "bond_A": 2.205, "bader_charge_e": 1.96, "born_charge_11_33_e": [3.2, 3.35], "shift_against_N_pm_per_MV_per_cm": 0.44, "shift_against_N_pm_per_percent_of_strain": 2.08}, "Sc": {"coordination": 4.0, "bond_A": 2.086, "bader_charge_e": 1.88, "born_charge_11_33_e": [3.01, 3.29], "shift_against_N_pm_per_MV_per_cm": 0.5, "shift_against_N_pm_per_percent_of_strain": 2.3}, "N": {"coordination": 3.7, "bond_A": 1.951, "bader_charge_e": -2.29, "born_charge_11_33_e": [-2.77, -2.93]}}, "mean_stress_in_the_plane_GPa": 0.0, "effective_polar_frequency_11_33_per_cm": [593, 476], "ions'_part_of_the_permittivity_33": {"linear": 8.06, "between fields of ±1 MV/cm": 8.05}, "with_the_ions_clamped": {"e33_C_per_m2": -0.5, "C33_GPa": 364}, "ions'_part_of_e33_C_per_m2": {"linear": 2.88, "between strains of ±0.5%": 2.88}}}}, "changes": {"from": "Al0.75Sc0.25N with Y on 8.33% of the cation sites, stress-free", "the wurtzite phase's static permittivity along c": {"r²SCAN+rVV10": 0.0, "r²SCAN": 0.0, "PBEsol": 0.0, "LDA": 0.0, "methods_agree_on_the_sign": "too close to tell"}, "the wurtzite phase's e33, in C/m²": {"r²SCAN+rVV10": 0.0, "r²SCAN": 0.01, "PBEsol": 0.0, "LDA": 0.0, "methods_agree_on_the_sign": "too close to tell"}, "the wurtzite phase's d33 with its plane clamped, in pm/V": {"r²SCAN+rVV10": -0.02, "r²SCAN": 0.01, "PBEsol": 0.0, "LDA": 0.03, "methods_agree_on_the_sign": "too close to tell"}, "the wurtzite phase's thickness coupling kt², in %": {"r²SCAN+rVV10": -0.1, "r²SCAN": 0.0, "PBEsol": 0.0, "LDA": 0.0, "methods_agree_on_the_sign": "too close to tell"}, "the wurtzite phase's C33, in GPa": {"r²SCAN+rVV10": 0, "r²SCAN": 0, "PBEsol": 0, "LDA": 0, "methods_agree_on_the_sign": "too close to tell"}}, "r²SCAN+rVV10_structure_of_the_wurtzite_phase": {"cell_A": [[9.851, 0.0, 0.0], [0.0, 11.375, 0.0], [0.0, 0.0, 10.065]], "fractional_positions": {"Al": "0.0006 0.0029 0.0016; 0.1614 0.2475 0.0115; 0.9996 0.1594 0.2522; 0.1627 0.4041 0.2539; 0.9938 0.9980 0.5015; 0.1549 0.2454 0.4978; 0.9970 0.1514 0.7519; 0.0012 0.4912 0.0127; 0.1601 0.9242 0.2568; 0.9978 0.5034 0.5039; 0.1582 0.7549 0.5143; 0.9896 0.6714 0.7531; 0.1602 0.9198 0.7474; 0.3338 0.1731 0.2644; 0.5046 0.4088 0.2644; 0.5106 0.2456 0.5009; 0.3307 0.4944 0.0202; 0.5006 0.7599 0.9986; 0.5075 0.9255 0.2572; 0.5079 0.7572 0.5045; 0.5008 0.9167 0.7466; 0.8411 0.2404 0.0061; 0.6669 0.1616 0.2565; 0.6729 0.9973 0.5052; 0.8350 0.2352 0.5007; 0.6746 0.1552 0.7476; 0.8326 0.7614 0.9964; 0.8311 0.9267 0.2534; 0.6706 0.5066 0.5078; 0.8348 0.7543 0.5092; 0.6711 0.6856 0.7492; 0.8391 0.9173 0.7494", "Y": "0.1696 0.4132 0.7540; 0.0011 0.6750 0.2432; 0.8365 0.4044 0.7365; 0.6648 0.5090 0.9867", "Sc": "0.1633 0.7530 0.9775; 0.3248 0.0009 0.0103; 0.4984 0.2484 0.9980; 0.3323 0.9943 0.4805; 0.3304 0.1570 0.7349; 0.4997 0.4156 0.7309; 0.3365 0.6795 0.2388; 0.3308 0.5023 0.4736; 0.3426 0.6722 0.7419; 0.6711 0.9959 0.9910; 0.8308 0.4052 0.2545; 0.6638 0.6777 0.2508", "N": "0.9996 0.0011 0.1932; 0.1653 0.2414 0.2023; 0.9976 0.1588 0.4391; 0.1470 0.4077 0.4459; 0.9987 0.9946 0.6895; 0.1469 0.2311 0.6828; 0.0023 0.1644 0.9456; 0.1674 0.4151 0.9764; 0.0076 0.4859 0.1996; 0.1768 0.7767 0.1795; 0.9981 0.6692 0.4633; 0.1449 0.9098 0.4436; 0.0025 0.5204 0.6888; 0.1525 0.7563 0.7105; 0.9800 0.6548 0.9516; 0.1542 0.9288 0.9335; 0.3332 0.0070 0.2297; 0.5021 0.2472 0.2109; 0.3333 0.1821 0.4548; 0.5191 0.4102 0.4563; 0.3313 0.9806 0.6897; 0.5183 0.2360 0.6896; 0.3175 0.1714 0.9447; 0.4746 0.4166 0.9381; 0.3343 0.4857 0.2191; 0.5015 0.7740 0.1859; 0.3320 0.6909 0.4551; 0.5205 0.9135 0.4433; 0.3383 0.5075 0.6735; 0.5157 0.7620 0.6896; 0.3480 0.6567 0.9625; 0.4901 0.9141 0.9342; 0.6661 0.0048 0.2000; 0.8332 0.2295 0.1961; 0.6696 0.1599 0.4452; 0.8322 0.4116 0.4722; 0.6690 0.9935 0.6991; 0.8370 0.2154 0.6841; 0.6814 0.1709 0.9357; 0.8521 0.4005 0.9628; 0.6545 0.4981 0.2078; 0.8233 0.7747 0.1829; 0.6712 0.6697 0.4575; 0.8331 0.9167 0.4453; 0.6634 0.5241 0.7037; 0.8352 0.7580 0.6969; 0.6668 0.6993 0.9391; 0.8522 0.9168 0.9365"}}, "run_times": ["one phase's search with PET-MAD, and its r²SCAN+rVV10 relaxations in our DFT code, 2 runs (96 atoms): 111 to 178 s each on 8 vCPUs (AMD EPYC).", "one phase's r²SCAN+rVV10 relaxations in our DFT code as a clamped film, with starts and steps from PET-MAD (96 atoms): 156 s on 8 vCPUs (AMD EPYC).", "r²SCAN+rVV10 relaxations and responses to fields and strains, for 1 phase, in our DFT code (96 atoms): 1,196 s on 16 vCPUs (AMD EPYC 9755).", "the phases relaxed again in r²SCAN, in our DFT code, with steps from PET-MAD (96 atoms): 109 s on 8 vCPUs (AMD EPYC).", "r²SCAN relaxations and responses to fields and strains, for 1 phase, in our DFT code (96 atoms): 555 s on 16 vCPUs (Intel Xeon).", "the phases relaxed again in PBEsol, in our DFT code, with steps from PET-MAD (96 atoms): 138 s on 8 vCPUs (AMD EPYC).", "PBEsol relaxations and responses to fields and strains, for 1 phase, in our DFT code (96 atoms): 232 s on 16 vCPUs (AMD EPYC 9R45).", "the phases relaxed again in LDA, in our DFT code, with steps from PET-MAD (96 atoms): 57 s on 8 vCPUs (AMD EPYC 9755).", "LDA relaxations and responses to fields and strains, for 1 phase, in our DFT code (96 atoms): 386 s on 16 vCPUs (AMD EPYC).", "HSE06 single points in our DFT code, with a search for lower electronic states (96 atoms): 161 s on 16 vCPUs (AMD EPYC)."]}